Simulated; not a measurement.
{"property": "adsorption energy", "adsorbate": "H2S", "adsorbate_name": "hydrogen sulfide", "adsorbate_formula": "H2S", "surface": "Cu(100), with half a layer of Cl in fourfold hollows (c(2×2))", "series": ["Adsorption of the hydrides of Si, P, S and Cl on Cu(100), with half a layer of Cl in fourfold hollows (c(2×2)), changing the element"], "definition": "The energy of the slab with one adsorbate, less those of the relaxed clean slab and the free adsorbate, so that a negative one means binding. It has no zero-point, thermal or spin–orbit term.", "method": "Plane-wave PAW DFT, with a dipole correction and Gaussian smearing of 0.2 eV, extrapolated to none. r²SCAN+rVV10 relaxed the slabs at a cutoff of 570 eV with a shifted 2×2 mesh, and their energies are single points with a shifted 4×4 mesh. rev-vdW-DF2 and vdW-DF2 each relaxed the lowest structure and its references again, with no search of its own (so a looser form may be lower in it) and with the slab scaled to its own lattice, at 510 eV (570 for vdW-DF2). The free adsorbate is in a box, at Γ with 0.01 eV of smearing. The DFT code's cutoffs are the middle of a smooth edge, and its single points have its search for lower electronic states. The slab's runs have no spin.", "slab": "The slab was cut from the bulk crystal, with 4 atomic layers. The lowest 2 are held at the bulk's places. Its cell has 64 Cu and 8 Cl, and one adsorbate on one side, which is 0.99 per nm².", "search": "The learned potential PET-MAD with D3 and another learned potential proposed poses from 208 starts and 24 further moves. DFT took a few steps in 10 trials, and went on to relax 4. The search was for the whole molecule, and didn't look for its reactions, whose products may lie much lower. Starts were put in contact, so a barrier may lie between the gas and a structure here.", "known_errors": "This sort of face wasn't checked against measurements. On others r²SCAN+rVV10 mostly bound small adsorbates too strongly, with mean errors of 23% for atoms, radicals and CO on bare metals, 31% for other molecules there and 41% on bare conducting compounds. Against the RPA on its own structures, on Cu, Ru, Mo and TiN, r²SCAN+rVV10 bound molecules more strongly by 0.42 eV on average (44%, in 38 cases), and atoms and radicals by 0.45 eV (12%, in 17). rev-vdW-DF2 did so by 21% and 13%. In 70 random cases, two searches that were at least as thorough as this one differed by over 0.05 eV in five (by up to 1.2 eV, or about 50%), and in a sixth only one of them found a minimum with the molecule whole. So a lower structure is missed in a few per cent or more. In 25 cases, 1.3 to 2 times the area moved the energy by 0.02 eV on average (1%), and 0.19 at most. On ten metallic faces two more held layers moved CO's and O's energies by 0.06 eV on average (2%), and by 0.13 at most.", "adsorption_energy_eV": {"r²SCAN+rVV10": -0.17, "rev-vdW-DF2": -0.15, "vdW-DF2": -0.18}, "agreement": "The 3 functionals agree on the sign. They span 0.03 eV, or 18% of r²SCAN+rVV10's value.", "in_r²SCAN+rVV10": {"geometry": {"about": "A bond here is a distance within 0.4 Å of the sum of two covalent radii, or 0.3 Å with H.", "binding": "No atom of it is within bonding distance of the surface, and it has no ordinary hydrogen bond.", "pair_that_comes_nearest_to_a_bond_ang": {"adsorbate S to surface Cl": 3.8}, "height_of_its_lowest_S_over_the_outermost_Cl_ang": 2.86, "its_most_changed_bonds_free_and_adsorbed_ang": {"S–H": [[1.341, 1.342], [1.341, 1.342]]}, "largest_move_in_the_slab_but_for_H_ang": {"Cl": 0.02}, "shortest_distance_to_its_periodic_images_ang": 8.14}, "parts_of_the_energy_eV": {"straining_the_slab": 0.0, "straining_the_adsorbate": 0.0, "joining_the_two_in_those_shapes": -0.17}, "rVV10's_term_within_the_whole_eV": -0.11, "bader_charges_e": {"net_on_the_adsorbate's_atoms": 0.02}, "dipole_of_the_free_adsorbate_debye": 1.01, "work_function_clean_and_covered_eV": [5.36, 5.38], "vibrations": {"about": "Harmonic and unscaled. The slab is fixed. Modes against the surface are rough, and those under 100 cm⁻¹ aren't listed.", "free_per_cm": [2717, 2702, 1202], "adsorbed_per_cm": [2709, 2694, 1196, 103], "change_of_zero_point_energy_on_adsorption_eV": 0.02}, "structure": {"about": "In Å, from the slab's nearest atom, with z along the outward normal.", "cell_ang": [[10.07, 0.0, 0.0], [0.0, 10.07, 0.0], [0.0, 0.0, 24.0]], "adsorbate": ["S 2.51 0.01 2.85", "H 1.57 0.96 2.75", "H 1.59 -0.97 2.79"], "nearest_atoms_of_the_slab": ["Cl 0.00 0.00 0.00", "Cl 2.53 2.53 0.00", "Cl 2.53 -2.53 0.00", "Cl 5.06 0.00 -0.01", "Cu 1.27 1.26 -1.65", "Cu 1.27 -1.26 -1.65", "Cu 3.79 1.26 -1.65", "Cu 3.79 -1.26 -1.65", "Cl -2.50 2.52 0.00", "Cl 0.01 5.04 0.00"]}}, "as_the_other_functionals_relaxed_it": {"rev-vdW-DF2": {"lattice_longer_by_percent": 1.3, "distance_from_its_S_to_Cl_ang": 3.83}, "vdW-DF2": {"lattice_longer_by_percent": 5.4, "distance_from_its_S_to_Cl_ang": 3.81}}, "orbital_levels_from_the_vacuum_eV": {"about": "An empty level within 1.2 eV of the vacuum is left out.", "r²SCAN+rVV10": {"free_adsorbate": {"highest_filled": -6.54}}}, "runs_below": "They are those on the slab with its adsorbate, and any that ran out of memory. The references' had like inputs, and are left out with their warnings. The first steps were stopped after six on purpose, which the DFT code can call a failure.", "run_times": ["relaxations with a learned potential, and not DFT (75 atoms): 31 s on one shared H100.", "search for poses with the learned potential PET-MAD-S 1.6.0 and D3 (75 atoms): 419 s on 16 vCPUs (Intel Xeon).", "r²SCAN+rVV10 first steps from several poses in the DFT code, 3 runs (75 atoms): 476 to 969 s each on 8 vCPUs (AMD EPYC).", "r²SCAN+rVV10 relaxation, 3 runs (75 atoms): 103 to 494 s each on 8 vCPUs (AMD EPYC).", "r²SCAN+rVV10 forces at displaced structures, for vibrations, in the DFT code (75 atoms): 1,434 s on 8 vCPUs (AMD EPYC).", "r²SCAN+rVV10 single point, 2 runs (75 atoms): 165 to 310 s each on 16 vCPUs (AMD EPYC).", "rev-vdW-DF2 relaxation (75 atoms): 132 s on 8 vCPUs (AMD EPYC).", "rev-vdW-DF2 single point (75 atoms): 102 s on 16 vCPUs (Intel Xeon).", "vdW-DF2 relaxation (75 atoms): 351 s on 8 vCPUs (AMD EPYC).", "vdW-DF2 single point (75 atoms): 130 s on 16 vCPUs (AMD EPYC)."]}